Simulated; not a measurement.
{"formula": "MnPtZn2", "space_group": "Fm-3m", "property": "optical response and colour of a metal", "method": {"name": "r²SCAN", "program": "dft", "known_error": "In our tests on 21 metals, its reflectance near 633 nm missed the measured one by 4 percentage points in the median, but by 19 to 28 in copper, TiN and AuAl₂, and in an earlier test by 38 in VN."}, "notes": ["The spectrum is that of independent particles, without local fields or spin–orbit coupling. The free electrons' damping isn't calculated, but taken as 0.1 eV. The transitions between bands are smeared by 0.1 eV, and their lifetimes, which would smooth peaks and dips, are left out.", "A reflectance is a flat surface's at normal incidence, and the colour is that of its mirror reflection in daylight. They and ε are means over polarisations. The film is free-standing and has that mean ε, and the sunlight is AM1.5G. The sphere is far smaller than the wavelength, and a value for a range is a mean over photon energy.", "These are the figures of the magnetic order that is given, and can change much with that order. The plasma energy and colour can be far off if the moments are false.", "The lowest plasmon is taken as the first energy at which ε₁ rises through zero with an ε₂ under 2, or under 5 if that zero is sharp. The strongest peak of energy loss can lie far higher. Over 8 eV ε₁ often grazes zero, so the plasmon can be many eV wide, and another zero could have counted. Its energy hasn't been tested against measurement.", "The remaining notes are on the crystal's structure and ground state.", "r²SCAN can give a metal moments that are too large, or that the real one lacks, and can choose the wrong order."], "structure": {"cell": {"a": 6.083}, "sites": [["Mn", "4a", 0, 0, 0], ["Pt", "4b", 0.5, 0.5, 0.5], ["Zn", "8c", 0.25, 0.25, 0.25]], "relaxed_in": "r²SCAN", "starting_structure": "a calculated one from the Open Quantum Materials Database"}, "values": {"unscreened_plasma_energy_of_free_electrons_eV": 7.02, "lowest_plasmon_eV": 14.35, "interband_onset_eV": null, "reflectance_percent": {"450 nm": 37, "550 nm": 48, "633 nm": 54, "650 nm": 55}, "permittivity_at_633_nm": {"ε1": -4.6, "ε2": 10}, "interband_ε2": {"0.5 eV": 27, "0.75 eV": 18, "1 eV": 8.4, "1.25 eV": 8.0, "1.5 eV": 8.6, "2 eV": 9.6, "3 eV": 8.2, "5 eV": 7.0}, "plasmonic_quality_−ε1/ε2_at_633_nm": 0.45, "colour_CIELAB": {"L*": 75, "a*": 2, "b*": 12, "C*": 12}, "sunlight_absorbed_by_an_opaque_piece_percent": 35, "daylight_through_a_10_nm_film_percent": 42, "absorption_of_a_small_sphere_in_water_um2_per_um3": {"400 to 700 nm": 26, "700 to 1350 nm": 6.6}, "mean_interband_ε2_from_800_to_2500_nm": 13}, "ground_state": {"method": "r²SCAN", "program": "dft", "energy_above_hull_meV_per_atom": 37, "magnetic_order": "ferromagnetic"}, "notes_on_the_results": {"notes": ["The mean ε₁ first rises through zero at 2.62 eV, but with an ε₂ of 8.2 that is too damped to count as a plasmon. The lowest zero that is sharp, or has little loss, is the plasmon at 14.35 eV.", "Up to 8 eV, the mean ε₂ of the transitions between bands has local peaks of 10 at 3.5 eV and 8.8 at 5.8 eV. It is already over 1 at 0.3 eV, the lowest energy that is looked at, so no onset is given. A clear window, in which it stays under 1 just above the plasmon, is looked for only where the plasmon lies under 5 eV.", "The absorption of a small sphere of it in water has no strong, clear peak between 0.5 and 5 eV, but rises to 52 μm² per μm³ by 5 eV. The sphere's plasmon needs ε₁ near −3.5 and a small ε₂.", "The remaining notes are on the crystal's structure and ground state.", "The crystal lies 37 meV per atom above another structure of this formula, one from OQMD in space group Pmmn."]}, "run_times": {"this_property": ["r²SCAN single point with independent-particle optics (4 atoms, 16×16×16 k-mesh, 61 bands, k·p interpolation between the k-points, spin-polarised): 79 s on 4 vCPUs (Intel Xeon)."]}}